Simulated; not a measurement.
{"formula": "ScTiNiIr", "space_group": "F-43m", "property": "plasma frequency and Fermi velocity", "method": {"name": "r²SCAN", "program": "The DFT code and BoltzTraP2 26.3.1", "known_error": "In our tests on 28 metals, its plasma frequencies missed the measured ones by 13% in the median and were mostly too high, most of all in the magnets Fe and FeSn, at 1.7 and 2.6 times the measured."}, "notes": ["BoltzTraP2 interpolated the bands from 1248 irreducible k-points. The sums over the Fermi surface are at 300 K, without spin–orbit coupling, averaged over magnetic domains. The plasma frequency is Drude's, unscreened. All electrons are taken to have one mean free path λ, which isn't calculated. Correlations that make electrons heavier are left out.", "These are the figures of the magnetic order that is given, and can change much with that order."], "caution": "The crystal's structure or ground state is in some doubt; see the notes after the results.", "structure": {"cell": {"a": 6.241}, "sites": [["Sc", "4a", 0, 0, 0], ["Ti", "4b", 0.5, 0.5, 0.5], ["Ni", "4c", 0.25, 0.25, 0.25], ["Ir", "4d", 0.75, 0.75, 0.75]], "relaxed_in": "r²SCAN", "starting_structure": "a calculated one from the Alexandria database"}, "values": {"plasma_frequency_eV": 2.64, "rms_fermi_velocity_1e5_m_per_s": 2.51, "resistivity_times_mean_free_path_1e-16_ohm_m2": 19.6}, "ground_state": {"method": "r²SCAN", "program": "dft", "energy_above_hull_meV_per_atom": 51, "magnetic_order": "antiferromagnetic"}, "notes_on_the_results": {"notes": ["On their own k-mesh, these sums have 0.65 states per eV and atom at the Fermi level.", "The remaining notes are on the crystal's structure and ground state.", "Only some starts reach its moments, and DFT often gives such a metal moments that the real one lacks, so this one's may not be real."]}, "run_times": {"this_property": ["r²SCAN single point with band energies, 8 runs (8 atoms, 2,048 k-points, spin-polarised): from 24 s (bands at 88 k-points) to 64 s (bands at 320 k-points) on 16 vCPUs (AMD EPYC), summing to 6.6 min.", "BoltzTraP2, band interpolation and Boltzmann transport, 4 runs (8 atoms, 10 bands): from 6 s (88 irreducible k-points) to 14 s (1,248 irreducible k-points) on 4 vCPUs (AMD EPYC), summing to 36 s.", "Together these used 1.8 vCPU-hours."]}}